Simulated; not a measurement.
{"material": "amorphous Hf₉₀La₅Ta₅ oxide", "nominal_atomic_percent": {"Hf": 30.0, "La": 1.67, "O": 66.67, "Ta": 1.67}, "how_its_cells_were_made": "The learned potential PET-MAD-S 1.6 cooled 6 melts of about 100 atoms (starting temperature 4200 to 4400 K) at 92 to 97 K/ps, with its pressure corrected to DFT's, to 45% of their starting temperature, and then to 300 K in a few ps. VASP, in r²SCAN+rVV10 without spin, then relaxed each glass's atoms and volume at 0 K. Springs kept the hot anions from pairing. So fast a quench leaves more disorder than a real glass has, and the composition may really crystallise or unmix.", "cell": "Number 2 of 6. One cell's values scatter about the glass's.", "atoms_in_the_cell": {"Hf": 31, "La": 1, "O": 66, "Ta": 1}, "structure": {"method": "A learned potential's quench, last relaxed in r²SCAN+rVV10 by our DFT code.", "cubic_cell_side_angstrom": 10.903, "positions_angstrom": {"Hf": [[8.16, 10.31, 8.04], [7.24, 10.16, 5.07], [8.49, 6.94, 1.13], [2.65, 1.48, 10.44], [4.5, 4.7, 1.13], [5.14, 7.93, 6.73], [6.91, 9.31, 1.12], [10.49, 2.06, 9.45], [5.74, 2.63, 3.41], [2.0, 7.09, 8.7], [8.82, 1.04, 2.48], [2.49, 7.35, 1.68], [2.31, 4.39, 3.54], [1.3, 4.09, 0.34], [6.54, 2.19, 6.55], [5.06, 7.49, 10.03], [4.94, 10.51, 8.95], [4.32, 10.62, 1.71], [2.02, 9.33, 5.14], [5.22, 7.83, 3.53], [10.18, 8.0, 6.61], [1.22, 10.4, 8.11], [10.71, 9.33, 10.73], [10.4, 5.63, 3.53], [6.73, 5.04, 8.98], [10.43, 9.23, 2.96], [7.01, 1.33, 10.33], [10.03, 5.63, 9.45], [1.11, 1.1, 2.46], [4.3, 4.83, 6.29], [8.14, 3.76, 0.99]], "La": [[0.86, 2.2, 5.78]], "O": [[7.99, 0.68, 6.48], [1.18, 5.59, 9.87], [5.02, 6.28, 5.22], [8.16, 5.45, 10.63], [5.29, 5.47, 10.33], [10.18, 3.92, 10.57], [2.49, 0.17, 1.12], [4.54, 6.6, 2.01], [4.48, 1.37, 2.7], [10.32, 3.7, 7.86], [6.95, 10.2, 9.77], [3.84, 8.61, 5.29], [8.91, 9.07, 1.0], [8.57, 9.12, 6.36], [10.0, 7.27, 10.56], [5.81, 9.73, 2.94], [7.17, 3.28, 9.97], [0.46, 4.31, 2.34], [6.97, 0.45, 1.31], [8.01, 3.52, 6.14], [4.96, 9.31, 0.17], [0.53, 0.27, 9.97], [10.38, 1.5, 3.65], [9.8, 7.37, 2.75], [6.42, 8.34, 5.14], [0.04, 1.07, 7.64], [5.96, 1.29, 8.3], [1.51, 2.78, 9.35], [2.55, 4.25, 5.55], [6.93, 7.67, 10.77], [8.49, 5.62, 8.0], [3.3, 3.29, 0.25], [1.36, 8.57, 7.01], [4.13, 8.65, 8.51], [8.82, 5.19, 2.25], [2.51, 5.29, 1.49], [10.46, 10.82, 1.58], [4.78, 0.92, 10.66], [4.23, 4.1, 3.1], [1.32, 10.26, 3.5], [10.6, 4.17, 5.04], [3.0, 0.29, 8.77], [0.08, 6.54, 7.84], [6.28, 1.05, 4.78], [0.03, 8.66, 4.88], [9.95, 9.37, 8.51], [8.67, 1.09, 9.09], [3.11, 7.21, 10.6], [5.27, 3.24, 5.31], [8.87, 1.92, 0.59], [7.0, 7.63, 2.39], [3.47, 6.3, 7.53], [8.62, 10.18, 3.58], [3.47, 8.82, 2.65], [1.38, 8.82, 9.54], [6.05, 6.87, 8.25], [0.84, 8.5, 1.38], [0.94, 2.14, 0.75], [9.52, 6.37, 5.51], [7.82, 2.66, 2.97], [5.68, 4.01, 7.64], [1.48, 6.42, 3.52], [6.1, 9.76, 7.27], [6.16, 3.64, 1.49], [1.99, 0.06, 6.19], [1.99, 2.42, 3.66]], "Ta": [[9.4, 4.64, 6.51]]}}, "density": {"method": "The volume that VASP's r²SCAN+rVV10 gave after the learned potential's quench.", "known_error": "It was 4% from the measured density (root mean square) in 45 oxide glasses and dense films.", "g_per_cm3": 8.85}, "thermal_conductivity": {"method": "Calculated by the harmonic theory of Allen and Feldman, in r²SCAN+rVV10 without spin, by our plane-wave PAW DFT code. That relaxed the cell's atoms again at its volume, to 0.003 eV/Å, and found its force constants by perturbation theory, at 500 eV and Γ. They were interpolated to 4×4×4 wavevectors, with the long-ranged forces of the Born charges. A mode's diffusivity sums its couplings to the others by the heat flux, and we gave that sum's delta function a Gaussian's standard deviation of 1.1 meV, which is four spacings of the lower half of the modes. The modes have Bose–Einstein statistics, and the structure is frozen at every temperature. Anharmonicity, the long free paths of sound waves, any electrons' heat and a film's interfaces are left out.", "known_error": "It usually reads low, and it failed its check on films. For about 55 bulk oxide glasses at room temperature, it gave a median 0.8 of the measured value, and 0.65 to 1.1 for eight in ten. About a quarter of those were measured as diffusivities, which we multiplied by our own heat capacities. For 19 oxide and nitride films the median was 0.8 too, but that range was 0.5 to 1.6, and it predicted the changes between one laboratory's films no better than assuming none. In–Zn and In–Ga–Zn oxides read 0.45 to 0.75, and no oxide of Hf or Zr could be checked. Other temperatures are nearly unchecked, and the cold values can be much lower still, as Si₃N₄'s was at 100 K.", "at_300_k_w_per_m_k": 0.788, "along_x_y_and_z_at_300_k_w_per_m_k": [0.742, 0.85, 0.77], "by_temperature_w_per_m_k": {"100 K": 0.39, "150 K": 0.534, "200 K": 0.646, "250 K": 0.728, "300 K": 0.788, "400 K": 0.863, "500 K": 0.905, "600 K": 0.931}}, "dielectric_response": {"method": "Perturbation theory in r²SCAN+rVV10 by our DFT code, on a shifted 2×2×2 mesh, with the ions' part from the harmonic modes at Γ. One soft mode can dominate that part in a cell.", "known_error": "These weren't themselves checked against measurements. In 356 oxide cells both constants were a median 2% above those of a method in VASP, whose static constant erred by about 25% against measured oxides. That one was 1.6 to 1.8 times too high for five of nine films with much La or Zr, and only 0.4 to 0.6 of the four highest measured constants, those of Nb₂O₅, SrTa₂O₆, LaLuO₃ and a bismuth borate.", "electronic_dielectric_constant": 4.17, "static_dielectric_constant": 17.0, "mean_born_charges_e": {"Hf": 4.9, "La": 4.36, "O": -2.45, "Ta": 5.46}}, "run_times": ["r²SCAN+rVV10 relaxation, perturbation theory with a field and Allen–Feldman sums in our DFT code (99 atoms): 989 s on 16 vCPUs (AMD EPYC)."]}